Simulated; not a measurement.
{"formula": "Ba2MgBr6", "space_group": "P2_1/c", "property": "band gap", "method": {"name": "HSE06, without phonons or spin–orbit coupling, but for the values that name the coupling", "program": "dft"}, "notes": ["The change that spin–orbit coupling makes to the gap is from HSE06 made self-consistent with it."], "structure": {"cell": {"a": 6.942, "b": 8.222, "c": 12.094, "beta": 123.51}, "sites": [["Ba", "4e", 0.2854, 0.1036, 0.743], ["Mg", "2a", 0, 0, 0], ["Br", "4e", 0.1616, 0.019, 0.2538], ["Br", "4e", 0.2116, 0.7055, 0.0479], ["Br", "4e", 0.3678, 0.1673, 0.046]], "relaxed_in": "r²SCAN+rVV10", "starting_structure": "a calculated one from the Alexandria database"}, "values": {"band_gap_eV": 5.71, "gap_type": "direct", "valence_top_at": "Γ", "conduction_bottom_at": "Γ", "least_direct_gap_eV": 5.71, "band_gap_with_spin_orbit_eV": 5.56, "least_direct_gap_with_spin_orbit_eV": 5.56}, "ground_state": {"method": "r²SCAN+rVV10", "program": "dft", "energy_above_hull_meV_per_atom": 7, "band_gap_eV": 5.21, "magnetic_order": "none"}, "notes_on_the_results": {"on_the_method": {"known_error": "In our tests on ten ionic halides to which it gave 4 to 6 eV, HSE06 was 1.1 to 2.6 eV narrower than the measured band gap."}}, "run_times": {"this_property": ["HSE06 single point with band energies (18 atoms, 12 k-points, bands at 7 k-points): 38 s on 16 vCPUs (Intel Xeon 6975P-C).", "r²SCAN+SOC single point with band energies (18 atoms, 12 k-points, with a search for the band edges over many further k-points): 34 s on 16 vCPUs (Intel Xeon).", "HSE06 single point with band energies (18 atoms, 8 k-points, bands at 5 k-points): 20 s on 16 vCPUs (Intel Xeon).", "HSE06+SOC single point (18 atoms, 8 k-points): 2.2 min on 16 vCPUs (Intel Xeon).", "r²SCAN single point (18 atoms, 24 k-points): 42 s on 4 vCPUs (AMD EPYC 7R43).", "r²SCAN single point (18 atoms, 72 k-points): 8 s on 16 vCPUs (Intel Xeon).", "r²SCAN single point with band energies (18 atoms, 24 k-points, bands at 53 k-points): 9 s on 16 vCPUs (AMD EPYC).", "r²SCAN single point with band energies (18 atoms, 24 k-points, bands at 5 k-points): 14 s on 4 vCPUs (Intel Xeon).", "Together these used 68 vCPU-minutes."]}}